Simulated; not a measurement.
{"material": "amorphous Si₆₆Zn₂₃Ca₁₁ oxide", "family": "silicate glasses and oxynitrides", "design": {"base": "Si", "second": "Ca", "second_percent": 11, "third": "Zn", "third_percent": 23, "fourth": null, "fourth_percent": 0, "nitrogen": 0}, "nominal_atomic_percent": {"Ca": 4.14, "O": 62.41, "Si": 24.81, "Zn": 8.65}, "method": "One cell of this glass, which learned potentials quenched from the melt and DFT then relaxed. One cell's values scatter about the glass's. Springs kept the hot anions from pairing. So fast a quench leaves more disorder than a real glass has, and the composition may really crystallise or unmix. VASP then calculated the cells in r²SCAN+rVV10 at one k-point, without spin. A cell counts as relaxed if no force is over 0.15 eV/Å. A learned potential proposes how the ions follow a strain or a field, and directions in which it slides are pinned. That can leave one cell's modulus a fifth too high. The moduli are Voigt's averages, an upper bound. Neighbours are counted within 1.32 times the cation's usual distance to its three nearest anions, and their means are over the cations. The mean bond length averages each kind of bond's median. The formation energy is from the elements' crystals and molecules, whose runs had their own cutoff and k-meshes, with no correction. The electrons' responses are plain r²SCAN's. The spectrum is of independent electrons on a finer mesh, with the empty bands raised by HSE06's shift. Tauc's line is fitted where α is 30,000 to 200,000 per cm, and no gap is given where it ends well below the cells' lowest transitions. The index is at 633 nm, from ε∞ in a finite field, with that spectrum's dispersion.", "check_against_measurements": {"summary": "Against measurements on dense films and bulk glasses of oxides and oxynitrides, this method's mean error, and its root-mean-square error in a change, were: density 1% low and 5% (45 cases); Young's modulus 18% low and 21% (29 cases); index 1% high and 3% (34 cases); dielectric constant κ 3% low and 37% (76 cases); Tauc gap 13% low and 23% (31 cases, and 1 with no value). Over amorphous materials of all sorts, they were 1% high and 2% for 50 bond lengths, and 1% high and 13% for 53 coordination numbers. No formation energy or thermal conductivity was compared.", "properties": {"density": {"bar": "met", "least_change_taken_as_resolved": "12%"}, "Young's modulus": {"bar": "missed, with an error in a change of 21% (23% among films), against a bar of 11% and 64% for predicting no change", "least_change_taken_as_resolved": "26%"}, "refractive index": {"bar": "missed, with an error in a change of 4.1% among films, against a bar of 3.5% and 19% for predicting no change", "least_change_taken_as_resolved": "7%"}, "dielectric constant κ": {"bar": "missed, with an error in a change of 37% (45% among films), against a bar of 15% and 90% for predicting no change", "least_change_taken_as_resolved": "45%"}, "Tauc gap": {"bar": "missed, with an error in a change of 23%, against a bar of 9% and 39% for predicting no change", "least_change_taken_as_resolved": "26%"}, "mean bond length": {"bar": "missed, with an error in a change of 2.7% among films, against a bar of 2% and 22% for predicting no change", "least_change_taken_as_resolved": "4%"}, "mean coordination number": {"bar": "missed, with an error in a change of 13% (15% among films), against a bar of 10% and 69% for predicting no change", "least_change_taken_as_resolved": "17%"}}}, "atoms_in_the_cell": {"Ca": 4, "O": 63, "Si": 25, "Zn": 9}, "density_g_per_cm3": 2.936, "youngs_modulus_gpa": 65.284, "mean_coordination": 4.211, "mean_bond_length_angstrom": 1.831, "formation_energy_ev_per_atom": -2.732, "bulk_modulus_gpa": 43.512, "shear_modulus_gpa": 26.115, "failures": [], "structure_from_the_learned_potential": {"cubic_cell_side_angstrom": 11.356, "positions_angstrom": {"Ca": [[0.182, 7.893, 3.423], [6.533, 9.421, 8.592], [8.821, 1.62, 1.316], [3.676, 8.49, 10.444]], "O": [[1.034, 5.774, 1.817], [8.768, 0.934, 10.149], [2.801, 3.579, 11.192], [0.379, 1.284, 3.973], [5.441, 8.753, 2.183], [9.52, 10.973, 2.71], [7.587, 2.075, 3.189], [3.789, 4.702, 2.837], [7.769, 7.041, 0.317], [7.468, 6.706, 2.898], [1.823, 1.493, 10.034], [3.963, 6.829, 0.809], [7.258, 9.497, 3.923], [8.083, 7.436, 9.081], [9.609, 8.643, 4.844], [5.548, 5.796, 4.49], [8.968, 9.807, 9.183], [7.431, 2.962, 9.113], [4.434, 0.864, 7.491], [1.692, 8.134, 9.427], [3.6, 7.308, 3.393], [1.808, 10.504, 11.045], [9.33, 4.724, 9.701], [5.851, 0.038, 2.917], [0.835, 10.038, 4.445], [9.714, 5.806, 1.785], [1.243, 4.92, 7.056], [6.81, 5.264, 10.045], [5.766, 7.776, 9.946], [8.192, 5.092, 4.793], [2.972, 5.531, 5.21], [5.096, 2.281, 4.129], [7.503, 10.075, 1.349], [8.306, 0.994, 7.569], [10.42, 7.936, 10.506], [0.329, 6.171, 4.985], [8.071, 3.415, 0.308], [11.131, 4.11, 0.187], [1.91, 10.79, 8.242], [11.153, 1.629, 1.345], [10.672, 7.829, 8.167], [1.207, 2.186, 6.862], [4.387, 1.677, 10.005], [0.519, 9.108, 1.649], [9.657, 0.322, 5.614], [9.35, 8.322, 1.984], [6.456, 0.402, 9.174], [11.121, 11.321, 9.532], [0.44, 5.839, 9.731], [6.953, 0.776, 5.304], [1.91, 2.729, 2.37], [0.181, 3.428, 8.966], [1.981, 7.545, 6.552], [2.826, 3.384, 8.528], [2.765, 0.564, 4.799], [9.846, 3.273, 5.612], [10.857, 3.716, 2.818], [7.3, 7.442, 5.503], [9.778, 10.427, 0.242], [3.136, 9.154, 1.342], [7.801, 9.914, 6.432], [1.972, 11.253, 2.324], [4.508, 10.27, 9.348]], "Si": [[3.994, 5.81, 3.987], [1.378, 11.288, 9.689], [8.543, 6.929, 1.719], [7.899, 4.062, 10.247], [6.305, 1.304, 3.874], [0.293, 7.413, 9.504], [4.801, 0.451, 8.97], [7.702, 1.408, 8.985], [8.06, 8.831, 5.157], [10.893, 4.527, 9.962], [1.731, 10.012, 1.278], [9.126, 9.895, 1.622], [1.583, 0.003, 3.915], [6.456, 9.928, 2.598], [9.695, 10.959, 10.116], [7.011, 6.843, 10.249], [7.105, 6.217, 4.418], [9.467, 8.236, 9.206], [8.161, 0.184, 6.181], [0.388, 2.305, 2.692], [3.09, 2.618, 9.929], [1.359, 3.499, 7.806], [4.046, 7.947, 1.965], [11.065, 4.915, 1.666], [1.64, 6.102, 5.975]], "Zn": [[1.759, 9.019, 7.586], [2.858, 5.219, 1.184], [10.229, 5.05, 5.241], [2.792, 0.911, 6.645], [1.215, 2.501, 0.364], [8.377, 3.188, 4.445], [10.311, 10.411, 4.342], [10.942, 1.785, 5.873], [3.566, 2.77, 3.284]]}}, "structure_relaxed_by_dft": {"cubic_cell_side_angstrom": 11.162, "positions_angstrom": {"Ca": [[0.051, 7.702, 3.28], [6.544, 9.544, 8.461], [8.384, 1.467, 1.118], [3.831, 8.509, 10.4]], "O": [[0.732, 5.737, 1.91], [9.238, 1.144, 9.262], [2.523, 3.688, 11.1], [0.391, 1.219, 4.102], [4.825, 9.025, 1.769], [9.025, 10.755, 2.622], [7.408, 2.343, 2.979], [3.679, 4.633, 2.637], [7.535, 6.818, 0.144], [7.13, 6.606, 2.742], [1.995, 1.405, 10.036], [3.617, 6.873, 0.823], [6.601, 9.219, 3.73], [8.027, 7.419, 8.772], [9.133, 8.454, 4.498], [5.561, 5.211, 4.386], [9.058, 9.713, 8.716], [7.665, 3.106, 8.377], [4.652, 1.046, 7.838], [1.838, 8.054, 9.343], [3.935, 7.132, 3.501], [2.095, 10.214, 11.148], [9.284, 4.899, 9.464], [6.073, 0.198, 2.325], [0.599, 9.736, 4.38], [9.23, 5.468, 1.709], [1.259, 4.828, 6.985], [6.691, 5.205, 9.497], [5.671, 7.725, 9.513], [8.267, 5.065, 4.563], [2.964, 5.269, 5.088], [4.836, 1.983, 3.86], [7.416, 9.409, 1.176], [7.463, 0.648, 7.404], [10.33, 7.94, 10.268], [0.369, 6.126, 4.947], [7.912, 3.193, 10.993], [10.833, 3.955, 0.26], [2.33, 10.523, 8.287], [10.809, 1.446, 1.423], [10.703, 7.562, 7.968], [1.31, 2.061, 6.893], [4.49, 2.017, 10.291], [11.05, 9.567, 1.504], [9.434, 0.25, 5.73], [9.295, 7.995, 1.778], [6.688, 0.872, 9.701], [0.135, 10.786, 9.551], [0.619, 5.771, 9.807], [6.885, 0.708, 4.872], [1.733, 2.662, 2.321], [0.259, 3.366, 8.923], [2.199, 7.379, 6.436], [2.891, 3.371, 8.495], [2.647, 0.124, 5.179], [9.694, 3.182, 5.697], [10.523, 3.551, 2.899], [6.936, 7.198, 5.334], [9.21, 10.556, 0.03], [2.203, 8.572, 2.098], [7.423, 9.645, 6.155], [1.954, 11.064, 2.526], [4.777, 10.41, 9.76]], "Si": [[4.043, 5.545, 3.912], [1.714, 10.964, 9.72], [8.247, 6.758, 1.577], [7.851, 4.078, 9.698], [6.233, 1.335, 3.51], [0.449, 7.31, 9.393], [5.056, 0.775, 9.365], [7.763, 1.551, 8.695], [7.583, 8.602, 4.863], [10.779, 4.505, 9.87], [1.446, 9.906, 1.489], [9.179, 9.646, 1.446], [1.511, 11.038, 4.123], [6.257, 9.735, 2.237], [9.73, 10.842, 9.717], [6.893, 6.765, 9.824], [6.982, 5.972, 4.257], [9.453, 8.125, 8.882], [7.848, 0.078, 5.968], [0.268, 2.147, 2.744], [3.095, 2.727, 9.962], [1.43, 3.424, 7.758], [3.702, 7.867, 2.088], [10.657, 4.742, 1.731], [1.713, 5.971, 5.877]], "Zn": [[2.0, 8.837, 7.476], [2.542, 5.255, 1.151], [10.119, 4.966, 5.314], [3.059, 0.84, 6.859], [1.014, 2.359, 0.368], [8.421, 3.127, 4.313], [9.909, 10.252, 4.227], [10.787, 1.695, 5.999], [3.476, 2.733, 2.959]]}}, "run_times": ["melt and quench on the learned potential PET-MAD-S 1.6 (with VASP's single points, to correct its pressure), 6 runs (98 to 101 atoms): 3,524 to 9,009 s each on 4 vCPUs (AMD EPYC, Intel Xeon).", "r²SCAN+rVV10 relaxation in VASP, 6 runs (98 to 101 atoms): 614 to 3,551 s each on 16 vCPUs (AMD EPYC).", "r²SCAN response to a field in VASP, 4 runs (99 to 101 atoms): 1,234 to 2,352 s each on 16 vCPUs (AMD EPYC).", "r²SCAN+rVV10 force constants in VASP, 4 runs (99 to 101 atoms): 1,385 to 1,730 s each on 16 vCPUs (AMD EPYC).", "r²SCAN+rVV10 elastic constants in VASP, 5 runs (98 to 101 atoms): 2,200 to 2,833 s each on 16 vCPUs (AMD EPYC, Intel Xeon).", "HSE06 levels in VASP, 4 runs (99 to 101 atoms): 216 to 276 s each on 16 vCPUs (AMD EPYC, Intel Xeon).", "r²SCAN optical spectrum in VASP, 4 runs (99 to 101 atoms): 753 to 1,062 s each on 16 vCPUs (AMD EPYC).", "r²SCAN+rVV10 elastic constants in VASP, with no result: 2,323 s on 16 vCPUs (AMD EPYC)."]}